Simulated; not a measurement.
{"formula": "ZrAs", "space_group": "P6_3/mmc", "property": "surface energy and work function", "of": {"face": "(1 0 -1 0)", "termination": "As (out of Zr2As), with 2 Zr (out of Zr2As) at 1.11 Å and 2 As at 2.21 Å beneath it as cut"}, "method": {"name": "r²SCAN on a slab", "program": "dft", "known_error": "In our r²SCAN tests, work functions were 0.2 eV too low on average and up to 0.7 (37 faces of 16 crystals), and five elements' mean surface energies within 21% of measurement; compounds' are untested."}, "notes": ["The surface stress is rough: in our test on one face of a metal, it went from 0.8 to 1.9 N/m with the mesh and the thickness.", "The cut isn't flat, but goes round some atoms.", "The cut breaks 16.2 Zr–As (2.68 to 2.80 Å) and 8.1 Zr–Zr (3.74 Å) bonds per nm², for the two new faces together.", "The slab is bare and stoichiometric. A learned potential (PET-OMat) chose its cut and starting positions, from which r²SCAN relaxed it. A reconstruction may have been missed, and no other thickness was tried."], "caution": "The crystal's structure or ground state is in some doubt; see the notes after the results.", "structure": {"cell": {"a": 3.832, "c": 12.89}, "sites": [["Zr", "4f", "1/3", "2/3", 0.6168], ["As", "2a", 0, 0, 0], ["As", "2c", "1/3", "2/3", 0.25]], "relaxed_in": "r²SCAN", "starting_structure": "a measured one from the Crystallography Open Database", "slab": {"atoms": 32, "thickness_A": 13.3, "surface_cell": {"a": 3.83, "b": 12.89, "gamma": 90.0}}}, "values": {"surface_energy_J_per_m2": 1.17, "work_function_eV": 4.07, "tensile_surface_stress_averaged_over_directions_N_per_m": 0.8, "outer_atoms_move_out_from_slab_middle_A": {"As": -0.19}}, "ground_state": {"method": "r²SCAN", "program": "dft", "energy_above_hull_meV_per_atom": 0, "magnetic_order": "none"}, "notes_on_the_results": {"notes": ["The remaining notes are on the crystal's structure and ground state.", "Learned potentials relaxed some other structures of this formula and put them higher, and DFT didn't calculate them, so one may still be lower."]}, "run_times": {"this_property": ["The learned potential PET-OMat, first guess at the structure, which DFT may not use (8 atoms): 12 s on 4 vCPUs (AMD EPYC).", "The learned potential PET-OMat, screening and relaxations of candidate slabs, 3 runs (at most 112 atoms): from 17 s (1 face) to 4.1 min (13 faces) on 16 vCPUs (AMD EPYC), summing to 5.2 min.", "r²SCAN relaxation in a fixed cell, 4 runs (cell with vacuum): from 28 s (16 atoms, 60 k-points, 4 steps) to 2.0 min (32 atoms, 30 k-points, 5 steps) on 16 vCPUs (AMD EPYC), summing to 4.8 min.", "r²SCAN single point, 6 runs: from 27 s (16 atoms, 810 k-points) to 2.5 min (64 atoms, 40 k-points, cell with vacuum) on 16 vCPUs (AMD EPYC), summing to 7.3 min.", "r²SCAN single point, 2 runs (8 atoms): 74 s (1,500 k-points) and 2.1 min (1,575 k-points) on 4 vCPUs (AMD EPYC).", "Together these used 4.9 vCPU-hours.", "These runs were for 4 cuts of its faces together."]}}